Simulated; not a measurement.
{"reaction": "Hf(NMe2)4(NCMe) → Hf(NMe2)4 + MeCN", "what": "Loss of NCMe from (acetonitrile)tetrakis(dimethylamido)hafnium as a neutral molecule, in the gas", "ligands": {"NMe2": "dimethylamido", "NCMe": "acetonitrile"}, "about": "Each species is calculated as one uncharged molecule in vacuum, in its lowest form found, whatever its form in a real solid, liquid or vapour. Molecules are chosen to fill series, and some have never been made.", "series": ["Loss of NCMe from M(NMe2)4(NCMe) as a neutral molecule, in the gas", "Loss of L from Hf(NMe2)4L as a neutral molecule, in the gas", "Loss of NCMe from Hf(NCMe)Z4 as a neutral molecule, in the gas"], "method": {"program": "The DFT code, in Gaussian basis sets, with all electrons and scalar relativity (X2C).", "structures": "Shapes, conformers and spins were searched with the learned potential OrbMol-v2. The lowest few of each spin were then relaxed in PBE0-D3(BJ), which also gave the harmonic vibrations. That used x2c-TZVPPall on C and H, and the energies' basis on other atoms.", "energies": "Single points on those structures, each with a search for lower electronic states, in x2c-TZVPPall (quadruple zeta from K on) with added diffuse functions, and with no counterpoise correction. Open shells are unrestricted, and so is a singlet where that lowers it. Each species has the spin that is lowest in ωB97M-V, which is the main method. ωB97M(2) is a double hybrid.", "CCSD(T)": "On restricted Hartree–Fock orbitals, in x2c-TZVPPall, plus MP2's change on going to x2c-QZVPPall with added diffuse functions. Hf to Hg instead have cc-pwCVTZ-PP and cc-pwCVQZ-PP, with core potentials. The valence is correlated, with any shells just under it, and the rest is frozen. It isn't extrapolated to a complete basis.", "thermal_terms": "An ideal gas at 1 bar, of rigid rotors with PBE0-D3(BJ)'s unscaled harmonic vibrations. The entropy of modes under about 100 cm⁻¹ is damped by Grimme's formula. Only one conformer counts, so entropies and free energies of floppy molecules are rough. All the methods share these terms, and the spin–orbit shift.", "charges_and_bond_orders": "Intrinsic charges and spin populations come from the DFT code's own form of intrinsic atomic orbitals, and bond orders are Wiberg–Mayer indices in similar orbitals.", "spin_orbit_coupling": "Its shift is that of self-consistent two-component PBE0, in a triple-zeta basis with spin–orbit core potentials on heavy atoms. A light degenerate radical has its first-order lowering instead, and a free F, Cl or Br atom has its hydride's shift plus that lowering (an atom's from the DFT code's built-in PBE atom)."}, "check_against_measurements": "This reaction counts as unchecked, as the check had too few cases like it. On 25 measured binding enthalpies of neutral ligands (mostly CO on transition metals, and amines and ethers on group 13), ωB97M-V is off by a mean of 13 kJ/mol (12%), and misses the marks that were set beforehand.", "check_of_the_search": "Of 139 random reactions that were searched again, with 2.5 times the effort and other random starts, 0 of 263 species and 2 of 32 saddles came out over 4 kJ/mol lower. The largest fall in a barrier was 41 kJ/mol (13%). The reaction enthalpies moved by a mean of 0.1 kJ/mol (0.04%). That leaves out 1 whose repeat hadn't ended.", "products_less_reactants": {"enthalpy_at_298_K_kJ_per_mol": {"ωB97M-V": 28.0, "PBE0-D3(BJ)": 26.1, "r²SCAN-D4": 29.2, "ωB97M(2)": 29.0, "CCSD(T)": 28.6}, "agreement": "The 5 values agree on its sign. They span 3 kJ/mol, or 11% of ωB97M-V's.", "its_parts_kJ_per_mol": {"ωB97M-V electronic energy": 32.2, "spin–orbit shift": -0.3, "PBE0-D3(BJ) zero-point energy": -2.9, "heating to 298 K": -1.0}, "PBE0-D3(BJ)_entropy_at_298_K_J_per_mol_K": 147, "ωB97M-V_Gibbs_energy_at_1_bar_kJ_per_mol": {"298 K": -16, "500 K": -48, "700 K": -79}, "D3(BJ)_dispersion's_part_of_PBE0's_value_kJ_per_mol": 17.4}, "the_broken_bond_in_PBE0-D3(BJ)": {"ligand": "NCMe", "distances_Å": {"Hf–N": 2.487}, "bond_order": 0.24, "relaxed_force_constant_N_per_m": 40, "ligand's_intrinsic_charge_e": 0.12, "ligand's_Bader_charge_e": 0.01, "electronic_energy_to_part_the_unrelaxed_fragments_kJ_per_mol": 57, "their_relaxation_afterwards_kJ_per_mol": {"the rest": -27, "the ligand": 0}}, "ceilings_on_the_rate": {"method": "A rough ceiling, as no path was searched: the equilibrium constant, times the rate at which the two products would rejoin if every collision of hard spheres 5 Å across did so, and at most kT/h. A barrier to rejoining, a change of spin or the need to line up makes the real rate lower, perhaps by powers of ten. It's the forward rate alone, in the high-pressure limit, so a small molecule at a reactor's pressure can be far slower, and a surface far faster. The rates aren't checked against measurements, and an error of 10 kJ/mol changes one 8-fold at 300 °C. The methods share their entropies, whose error can be tenfold too, and isn't in the spread.", "200 °C": "In every method it's at the cap that kT/h sets, 10^13.0 per s, so the energies don't limit it.", "300 °C": "In every method it's at the cap that kT/h sets, 10^13.1 per s, so the energies don't limit it.", "400 °C": "In every method it's at the cap that kT/h sets, 10^13.1 per s, so the energies don't limit it."}, "species": [{"species": "Hf(NMe2)4(NCMe)", "name": "(acetonitrile)tetrakis(dimethylamido)hafnium", "formula": "C10H27HfN5", "spin": "singlet", "starts_relaxed": {"by the learned potential": 64, "by DFT, until clearly higher": 4}, "in_PBE0-D3(BJ)": {"bonds_to_the_centre": [{"ligand": "NMe2", "count": 2, "distances_Å": {"Hf–N": 2.048}, "bond_order": 0.93, "relaxed_force_constant_N_per_m": 276, "ligand's_intrinsic_charge_e": -0.35}, {"ligand": "NMe2", "count": 2, "distances_Å": {"Hf–N": 2.064}, "bond_order": 0.9, "relaxed_force_constant_N_per_m": 264, "ligand's_intrinsic_charge_e": -0.38}, {"ligand": "NCMe", "count": 1, "distances_Å": {"Hf–N": 2.487}, "bond_order": 0.24, "relaxed_force_constant_N_per_m": 40, "ligand's_intrinsic_charge_e": 0.12}], "angles_degrees": {"N–Hf–N": [81, 82, 96, 99, 100, 117, 120, 177]}, "centre's_charge_e": {"intrinsic": 1.35, "Bader": 2.49}, "dipole_moment_D": 6.9, "highest_filled_level_eV": -5.02, "orbital_gap_eV": 4.31, "zero_point_energy_kJ_per_mol": 973.7, "entropy_at_298_K_J_per_mol_K": 727, "strongest_harmonic_infrared_bands_[cm⁻¹,km/mol]": [[993, 558], [2939, 652], [2947, 561], [2968, 270], [2973, 280]], "atoms_Å": "Hf 0.000 0.000 0.000; C -0.794 1.492 2.579; N 0.281 0.973 1.780; C 1.561 1.155 2.403; H -0.681 2.571 2.773; H -1.757 1.348 2.081; H -0.856 0.998 3.563; H 2.362 0.759 1.773; H 1.626 0.639 3.377; H 1.783 2.217 2.592; C 1.792 -2.417 -0.962; N 1.632 -1.002 -0.770; C 2.792 -0.286 -1.237; H 1.988 -2.665 -2.017; H 0.896 -2.964 -0.662; H 2.636 -2.824 -0.379; H 2.651 0.792 -1.132; H 3.001 -0.489 -2.299; H 3.699 -0.563 -0.675; C -2.358 -2.013 -0.567; N -1.912 -0.655 -0.418; C -2.996 0.270 -0.631; H -1.531 -2.719 -0.461; H -2.809 -2.186 -1.556; H -3.120 -2.287 0.181; H -3.455 0.141 -1.624; H -2.643 1.302 -0.567; H -3.800 0.141 0.111; C -0.158 1.509 -2.598; N 0.036 1.678 -1.181; C 0.250 3.056 -0.842; H -0.322 0.456 -2.849; H 0.712 1.851 -3.179; H -1.032 2.071 -2.965; H -0.602 3.691 -1.137; H 0.393 3.165 0.234; H 1.137 3.474 -1.346; C 0.011 -3.541 3.586; C -0.016 -2.658 2.443; N -0.036 -1.953 1.540; H 0.829 -4.254 3.485; H 0.155 -2.960 4.497; H -0.931 -4.085 3.656"}}, {"species": "Hf(NMe2)4", "name": "tetrakis(dimethylamido)hafnium (TDMAH)", "formula": "C8H24HfN4", "spin": "singlet", "starts_relaxed": {"by the learned potential": 32, "by DFT, until clearly higher": 2}, "in_PBE0-D3(BJ)": {"bonds_to_the_centre": [{"ligand": "NMe2", "count": 4, "distances_Å": {"Hf–N": 2.037}, "bond_order": 0.95, "relaxed_force_constant_N_per_m": 295, "ligand's_intrinsic_charge_e": -0.35}], "angles_degrees": {"N–Hf–N": [109, 110]}, "centre's_charge_e": {"intrinsic": 1.38, "Bader": 2.45}, "dipole_moment_D": 0.01, "highest_filled_level_eV": -5.77, "orbital_gap_eV": 5.47, "zero_point_energy_kJ_per_mol": 851.6, "entropy_at_298_K_J_per_mol_K": 632, "strongest_harmonic_infrared_bands_[cm⁻¹,km/mol]": [[989, 544], [1214, 177], [1290, 211], [2962, 997], [2994, 418]], "atoms_Å": "Hf 0.000 0.000 0.000; C -2.978 0.730 -0.700; N -1.653 0.371 -1.131; C -1.562 0.243 -2.564; H -3.298 1.694 -1.122; H -3.725 -0.018 -1.006; H -3.022 0.812 0.388; H -2.258 -0.514 -2.956; H -0.553 -0.059 -2.868; H -1.789 1.190 -3.077; C 2.290 -1.946 -0.928; N 0.897 -1.706 -0.658; C 0.079 -2.859 -0.944; H 2.461 -2.215 -1.982; H 2.885 -1.056 -0.715; H 2.688 -2.770 -0.318; H -0.980 -2.644 -0.759; H 0.353 -3.722 -0.319; H 0.166 -3.176 -1.994; C 2.376 1.677 0.791; N 1.301 1.558 -0.163; C 1.300 2.635 -1.117; H 2.343 0.863 1.524; H 2.324 2.622 1.354; H 3.363 1.642 0.306; H 0.472 2.526 -1.822; H 1.192 3.615 -0.628; H 2.233 2.668 -1.699; C -0.897 0.944 2.714; N -0.543 -0.226 1.950; C -0.604 -1.430 2.736; H -0.818 1.850 2.104; H -1.929 0.893 3.092; H -0.238 1.082 3.585; H -0.325 -2.298 2.136; H 0.078 -1.389 3.599; H -1.614 -1.607 3.134"}}, {"species": "MeCN", "name": "acetonitrile", "formula": "C2H3N", "smiles": "CC#N", "spin": "singlet"}], "run_times": ["search over shapes, conformers and spins, with the learned potential OrbMol-v2, 3 runs (6 to 43 atoms): 12 to 1,161 s each on 4 vCPUs (AMD EPYC).", "PBE0-D3(BJ) relaxations and vibrations, in the DFT code, 2 runs (37 to 43 atoms): 608 to 1,659 s each on 16 vCPUs (AMD EPYC).", "single points in four functionals, with PBE0's charges and bond orders, in the DFT code, 2 runs (37 to 43 atoms): 178 to 504 s each on 16 vCPUs (AMD EPYC).", "PBE0-D3(BJ) relaxations and vibrations, in the DFT code (6 atoms): 22 s on 4 vCPUs (AMD EPYC).", "single points in four functionals, with PBE0's charges and bond orders, in the DFT code (6 atoms): 14 s on 4 vCPUs (AMD EPYC).", "PBE0 single points without and with spin–orbit coupling, in the DFT code, 2 runs (37 to 43 atoms): 15 to 43 s each on 16 vCPUs (AMD EPYC).", "CCSD(T) in a triple-zeta basis, and MP2 in a quadruple-zeta one, in the DFT code (43 atoms): 206 s on one H200.", "CCSD(T) in a triple-zeta basis, and MP2 in a quadruple-zeta one, in the DFT code (37 atoms): 112 s on one H100.", "PBE0 single points without and with spin–orbit coupling, in the DFT code (6 atoms): 4 s on 4 vCPUs (AMD EPYC).", "CCSD(T) in a triple-zeta basis, and MP2 in a quadruple-zeta one, in the DFT code (6 atoms): 6 s on 4 vCPUs (AMD EPYC).", "PBE0-D3(BJ) single points of the two unrelaxed fragments, in the DFT code (37 atoms): 36 s on 16 vCPUs (AMD EPYC)."]}